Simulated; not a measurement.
{"material": "amorphous Ti₀.₆Mg₀.₄O₁.₆ on GaN", "family": "amorphous insulators on GaN and silicon carbide", "design": {"channel": "GaN", "host": "Ti", "guest": "Mg", "share": 0.4, "nitrogen": 0}, "what": "one periodic stack of amorphous Ti₀.₆Mg₀.₄O₁.₆ and GaN(0001), with two interfaces", "formula": "Ga120Mg18Ti27H18N120O81", "method": "Quenched from the melt with the learned potential PET-MAD, and partly relaxed in r²SCAN with the channel's inner planes held. The barriers use this stack's line-up, HSE06 edges for the channel, and dielectric-dependent PBE0 edges for the vibrating glass. The channel is two mirrored halves, whose backs are capped with hydrogen and face each other across a gap.", "check_against_measurements": {"summary": "Barriers for holes were compared with 18 photoemission values from three groups, mostly of simple oxides on GaN. A change of insulator within one group's values was 0.63 eV off, against 1.03 eV for predicting no change, but among the metal oxides alone it was hardly better than predicting no change. Barriers for electrons failed the same check (1.6 eV off, no better than no change), and oxynitrides, the interface's own dipole and the other properties are unchecked.", "properties": {"barrier for holes": {"bar": "missed, with an error in a change of 0.63 eV, where 0.5 was allowed and predicting no change gives 1.03", "least_change_taken_as_resolved": "0.65 eV"}}, "failed": {"barrier for electrons": "an error in a change of 1.63 eV, against a bar of 0.50 and 1.60 for predicting no change"}}, "caveats": ["The hybrid's gaps of these glasses can miss those of real films by about 2 eV either way. Silica's is 9.9 eV against a measured 8.9 (Afanas'ev and Stesmans, 2000), and MgO's barriers on GaN are 2.3 eV for holes and 0.1 for electrons, against a measured 1.2 and 2.8 (Supardan and colleagues, 2019)."], "caution": "Some of these results are doubtful; see the notes after them.", "against_photoemission": "This very pair wasn't compared. In the check's TiO₂ on GaN, the insulator's conduction edge over the channel's valence edge is 0.53 eV above one group's measured value, and the barrier for holes is 0.34 eV above one group's measured value. This design may miss by another amount.", "quench_ps": 14.4, "barriers_ev": {"electrons": 0.716, "holes": 1.311}, "r2scan_gap_at_one_k_point_ev": 2.176, "largest_force_left_ev_angstrom": 0.06, "structure_from_learned_potential": {"lattice_angstrom": [[9.567, 5.524, 0.0], [-9.567, 5.524, 0.0], [0.0, 0.0, 45.142]], "sites_fractional": [["Ga", 0.9986, 0.5011, 0.6215], ["Ga", 0.1669, 0.8351, 0.6203], ["Ga", 0.9997, 0.0013, 0.6214], ["Ga", 0.1657, 0.3327, 0.62], ["Ga", 0.3349, 0.6705, 0.6201], ["Ga", 0.3328, 0.1669, 0.6198], ["Ga", 0.4971, 0.4994, 0.6209], ["Ga", 0.666, 0.8329, 0.6226], ["Ga", 0.4997, 0.0033, 0.6202], ["Ga", 0.6628, 0.3328, 0.6223], ["Ga", 0.8314, 0.6691, 0.6228], ["Ga", 0.8316, 0.1666, 0.6204], ["N", 0.1656, 0.6673, 0.6073], ["N", 0.3332, 0.0012, 0.6063], ["N", 0.1658, 0.166, 0.6063], ["N", 0.3317, 0.5011, 0.6068], ["N", 0.5029, 0.8378, 0.607], ["N", 0.4987, 0.3341, 0.6069], ["N", 0.6637, 0.6668, 0.6074], ["N", 0.8319, 0.9989, 0.6076], ["N", 0.6664, 0.1695, 0.6068], ["N", 0.8303, 0.5004, 0.6084], ["N", 0.9993, 0.8344, 0.6073], ["N", 0.9988, 0.334, 0.6075], ["Ga", 0.1665, 0.6666, 0.5639], ["Ga", 0.3334, 0.0001, 0.5634], ["Ga", 0.1664, 0.1662, 0.5635], ["Ga", 0.3335, 0.5001, 0.5638], ["Ga", 0.5011, 0.8341, 0.5639], ["Ga", 0.5002, 0.3336, 0.5638], ["Ga", 0.6666, 0.667, 0.5643], ["Ga", 0.833, 0.9993, 0.5642], ["Ga", 0.6665, 0.1673, 0.5638], ["Ga", 0.8325, 0.5001, 0.5647], ["Ga", 0.9995, 0.8334, 0.5642], ["Ga", 0.9999, 0.3335, 0.564], ["N", 0.0, 0.5, 0.5498], ["N", 0.1667, 0.8333, 0.5498], ["N", 0.0, 0.0, 0.5498], ["N", 0.1667, 0.3333, 0.5498], ["N", 0.3333, 0.6667, 0.5498], ["N", 0.3333, 0.1667, 0.5498], ["N", 0.5, 0.5, 0.5498], ["N", 0.6667, 0.8333, 0.5498], ["N", 0.5, 0.0, 0.5498], ["N", 0.6667, 0.3333, 0.5498], ["N", 0.8333, 0.6667, 0.5498], ["N", 0.8333, 0.1667, 0.5498], ["Ga", 0.0, 0.5, 0.5065], ["Ga", 0.1667, 0.8333, 0.5065], ["Ga", 0.0, 0.0, 0.5065], ["Ga", 0.1667, 0.3333, 0.5065], ["Ga", 0.3333, 0.6667, 0.5065], ["Ga", 0.3333, 0.1667, 0.5065], ["Ga", 0.5, 0.5, 0.5065], ["Ga", 0.6667, 0.8333, 0.5065], ["Ga", 0.5, 0.0, 0.5065], ["Ga", 0.6667, 0.3333, 0.5065], ["Ga", 0.8333, 0.6667, 0.5065], ["Ga", 0.8333, 0.1667, 0.5065], ["N", 0.1667, 0.6667, 0.4923], ["N", 0.3333, 1.0, 0.4923], ["N", 0.1667, 0.1667, 0.4923], ["N", 0.3333, 0.5, 0.4923], ["N", 0.5, 0.8333, 0.4923], ["N", 0.5, 0.3333, 0.4923], ["N", 0.6667, 0.6667, 0.4923], ["N", 0.8333, 1.0, 0.4923], ["N", 0.6667, 0.1667, 0.4923], ["N", 0.8333, 0.5, 0.4923], ["N", 0.0, 0.8333, 0.4923], ["N", 1.0, 0.3333, 0.4923], ["Ga", 0.1667, 0.6667, 0.4489], ["Ga", 0.3333, 1.0, 0.4489], ["Ga", 0.1667, 0.1667, 0.4489], ["Ga", 0.3333, 0.5, 0.4489], ["Ga", 0.5, 0.8333, 0.4489], ["Ga", 0.5, 0.3333, 0.4489], ["Ga", 0.6667, 0.6667, 0.4489], ["Ga", 0.8333, 1.0, 0.4489], ["Ga", 0.6667, 0.1667, 0.4489], ["Ga", 0.8333, 0.5, 0.4489], ["Ga", 0.0, 0.8333, 0.4489], ["Ga", 1.0, 0.3333, 0.4489], ["N", 0.0, 0.5, 0.4348], ["N", 0.1667, 0.8333, 0.4348], ["N", 0.0, 0.0, 0.4348], ["N", 0.1667, 0.3333, 0.4348], ["N", 0.3333, 0.6667, 0.4348], ["N", 0.3333, 0.1667, 0.4348], ["N", 0.5, 0.5, 0.4348], ["N", 0.6667, 0.8333, 0.4348], ["N", 0.5, 0.0, 0.4348], ["N", 0.6667, 0.3333, 0.4348], ["N", 0.8333, 0.6667, 0.4348], ["N", 0.8333, 0.1667, 0.4348], ["Ga", 0.0, 0.5, 0.3914], ["Ga", 0.1667, 0.8333, 0.3914], ["Ga", 0.0, 0.0, 0.3914], ["Ga", 0.1667, 0.3333, 0.3914], ["Ga", 0.3333, 0.6667, 0.3914], ["Ga", 0.3333, 0.1667, 0.3914], ["Ga", 0.5, 0.5, 0.3914], ["Ga", 0.6667, 0.8333, 0.3914], ["Ga", 0.5, 0.0, 0.3914], ["Ga", 0.6667, 0.3333, 0.3914], ["Ga", 0.8333, 0.6667, 0.3914], ["Ga", 0.8333, 0.1667, 0.3914], ["N", 0.1667, 0.6667, 0.3772], ["N", 0.3333, 1.0, 0.3772], ["N", 0.1667, 0.1667, 0.3772], ["N", 0.3333, 0.5, 0.3772], ["N", 0.5, 0.8333, 0.3772], ["N", 0.5, 0.3333, 0.3772], ["N", 0.6667, 0.6667, 0.3772], ["N", 0.8333, 1.0, 0.3772], ["N", 0.6667, 0.1667, 0.3772], ["N", 0.8333, 0.5, 0.3772], ["N", 0.0, 0.8333, 0.3772], ["N", 1.0, 0.3333, 0.3772], ["H", 0.3333, 1.0, 0.3546], ["H", 0.1667, 0.1667, 0.3546], ["H", 0.3333, 0.5, 0.3546], ["H", 0.5, 0.8333, 0.3546], ["H", 0.6667, 0.6667, 0.3546], ["H", 0.6667, 0.1667, 0.3546], ["H", 0.8333, 0.5, 0.3546], ["H", 0.0, 0.8333, 0.3546], ["H", 1.0, 0.3333, 0.3546], ["Ga", 0.9997, 0.502, 0.0007], ["Ga", 0.1667, 0.8349, 0.9994], ["Ga", 0.0017, 0.0035, 0.0013], ["Ga", 0.1662, 0.3352, 0.0011], ["Ga", 0.3335, 0.6681, 0.001], ["Ga", 0.3326, 0.1696, 0.0006], ["Ga", 0.4983, 0.5021, 0.0], ["Ga", 0.6701, 0.8372, 0.9988], ["Ga", 0.499, 0.9998, 0.9961], ["Ga", 0.6675, 0.3359, 0.0008], ["Ga", 0.8347, 0.6679, 0.9998], ["Ga", 0.8314, 0.1662, 0.997], ["N", 0.1667, 0.6689, 0.0146], ["N", 0.3344, 0.0019, 0.013], ["N", 0.1669, 0.1697, 0.0155], ["N", 0.3323, 0.5012, 0.0151], ["N", 0.5018, 0.836, 0.0134], ["N", 0.5008, 0.3362, 0.0143], ["N", 0.6672, 0.6687, 0.0134], ["N", 0.8344, 0.0036, 0.0141], ["N", 0.6652, 0.1662, 0.0129], ["N", 0.8333, 0.5013, 0.015], ["N", 0.0008, 0.8354, 0.0144], ["N", 0.9969, 0.3325, 0.0137], ["Ga", 0.1667, 0.667, 0.0575], ["Ga", 0.3341, 0.0, 0.0566], ["Ga", 0.1668, 0.1671, 0.058], ["Ga", 0.3333, 0.5001, 0.0578], ["Ga", 0.5008, 0.8345, 0.0567], ["Ga", 0.5002, 0.3338, 0.0574], ["Ga", 0.6669, 0.6673, 0.0569], ["Ga", 0.8332, 0.0008, 0.0571], ["Ga", 0.6664, 0.1658, 0.0564], ["Ga", 0.8334, 0.5003, 0.0577], ["Ga", 0.0004, 0.8334, 0.0574], ["Ga", 0.9989, 0.3325, 0.057], ["N", 0.0, 0.5, 0.0717], ["N", 0.1667, 0.8333, 0.0717], ["N", 0.0, 0.0, 0.0717], ["N", 0.1667, 0.3333, 0.0717], ["N", 0.3333, 0.6667, 0.0717], ["N", 0.3333, 0.1667, 0.0717], ["N", 0.5, 0.5, 0.0717], ["N", 0.6667, 0.8333, 0.0717], ["N", 0.5, 0.0, 0.0717], ["N", 0.6667, 0.3333, 0.0717], ["N", 0.8333, 0.6667, 0.0717], ["N", 0.8333, 0.1667, 0.0717], ["Ga", 0.0, 0.5, 0.1151], ["Ga", 0.1667, 0.8333, 0.1151], ["Ga", 0.0, 0.0, 0.1151], ["Ga", 0.1667, 0.3333, 0.1151], ["Ga", 0.3333, 0.6667, 0.1151], ["Ga", 0.3333, 0.1667, 0.1151], ["Ga", 0.5, 0.5, 0.1151], ["Ga", 0.6667, 0.8333, 0.1151], ["Ga", 0.5, 0.0, 0.1151], ["Ga", 0.6667, 0.3333, 0.1151], ["Ga", 0.8333, 0.6667, 0.1151], ["Ga", 0.8333, 0.1667, 0.1151], ["N", 0.1667, 0.6667, 0.1292], ["N", 0.3333, 1.0, 0.1292], ["N", 0.1667, 0.1667, 0.1292], ["N", 0.3333, 0.5, 0.1292], ["N", 0.5, 0.8333, 0.1292], ["N", 0.5, 0.3333, 0.1292], ["N", 0.6667, 0.6667, 0.1292], ["N", 0.8333, 1.0, 0.1292], ["N", 0.6667, 0.1667, 0.1292], ["N", 0.8333, 0.5, 0.1292], ["N", 0.0, 0.8333, 0.1292], ["N", 1.0, 0.3333, 0.1292], ["Ga", 0.1667, 0.6667, 0.1726], ["Ga", 0.3333, 1.0, 0.1726], ["Ga", 0.1667, 0.1667, 0.1726], ["Ga", 0.3333, 0.5, 0.1726], ["Ga", 0.5, 0.8333, 0.1726], ["Ga", 0.5, 0.3333, 0.1726], ["Ga", 0.6667, 0.6667, 0.1726], ["Ga", 0.8333, 1.0, 0.1726], ["Ga", 0.6667, 0.1667, 0.1726], ["Ga", 0.8333, 0.5, 0.1726], ["Ga", 0.0, 0.8333, 0.1726], ["Ga", 1.0, 0.3333, 0.1726], ["N", 0.0, 0.5, 0.1868], ["N", 0.1667, 0.8333, 0.1868], ["N", 0.0, 0.0, 0.1868], ["N", 0.1667, 0.3333, 0.1868], ["N", 0.3333, 0.6667, 0.1868], ["N", 0.3333, 0.1667, 0.1868], ["N", 0.5, 0.5, 0.1868], ["N", 0.6667, 0.8333, 0.1868], ["N", 0.5, 0.0, 0.1868], ["N", 0.6667, 0.3333, 0.1868], ["N", 0.8333, 0.6667, 0.1868], ["N", 0.8333, 0.1667, 0.1868], ["Ga", 0.0, 0.5, 0.2301], ["Ga", 0.1667, 0.8333, 0.2301], ["Ga", 0.0, 0.0, 0.2301], ["Ga", 0.1667, 0.3333, 0.2301], ["Ga", 0.3333, 0.6667, 0.2301], ["Ga", 0.3333, 0.1667, 0.2301], ["Ga", 0.5, 0.5, 0.2301], ["Ga", 0.6667, 0.8333, 0.2301], ["Ga", 0.5, 0.0, 0.2301], ["Ga", 0.6667, 0.3333, 0.2301], ["Ga", 0.8333, 0.6667, 0.2301], ["Ga", 0.8333, 0.1667, 0.2301], ["N", 0.1667, 0.6667, 0.2443], ["N", 0.3333, 1.0, 0.2443], ["N", 0.1667, 0.1667, 0.2443], ["N", 0.3333, 0.5, 0.2443], ["N", 0.5, 0.8333, 0.2443], ["N", 0.5, 0.3333, 0.2443], ["N", 0.6667, 0.6667, 0.2443], ["N", 0.8333, 1.0, 0.2443], ["N", 0.6667, 0.1667, 0.2443], ["N", 0.8333, 0.5, 0.2443], ["N", 0.0, 0.8333, 0.2443], ["N", 1.0, 0.3333, 0.2443], ["H", 0.3333, 1.0, 0.2669], ["H", 0.1667, 0.1667, 0.2669], ["H", 0.3333, 0.5, 0.2669], ["H", 0.5, 0.8333, 0.2669], ["H", 0.6667, 0.6667, 0.2669], ["H", 0.6667, 0.1667, 0.2669], ["H", 0.8333, 0.5, 0.2669], ["H", 0.0, 0.8333, 0.2669], ["H", 1.0, 0.3333, 0.2669], ["Ti", 0.4449, 0.1247, 0.7523], ["O", 0.3295, 0.3238, 0.7054], ["Ti", 0.8206, 0.9848, 0.9306], ["O", 0.1768, 0.0319, 0.9129], ["O", 0.8803, 0.5359, 0.77], ["O", 0.353, 0.86, 0.7069], ["Ti", 0.1461, 0.3394, 0.7369], ["Ti", 0.675, 0.5843, 0.8772], ["O", 0.3047, 0.4296, 0.758], ["O", 0.6741, 0.3494, 0.9594], ["O", 0.8272, 0.1644, 0.9557], ["O", 1.0, 0.5034, 0.6621], ["O", 0.7296, 0.1429, 0.7931], ["O", 0.3207, 0.19, 0.9604], ["O", 0.1267, 0.2487, 0.8581], ["Mg", 0.3238, 0.5069, 0.6837], ["O", 0.4869, 0.7414, 0.7755], ["O", 0.4704, 0.6946, 0.7111], ["Ti", 0.8699, 0.6545, 0.7475], ["O", 0.0618, 0.7383, 0.8131], ["O", 0.8073, 0.7497, 0.8091], ["Ti", 0.6089, 0.9447, 0.7857], ["O", 0.6547, 0.0058, 0.7042], ["O", 0.4775, 0.1612, 0.7109], ["O", 0.3068, 0.8043, 0.9127], ["O", 0.028, 0.9557, 0.8449], ["O", 0.1745, 0.0033, 0.7048], ["Mg", 0.9996, 0.8176, 0.6844], ["Ti", 0.393, 0.0903, 0.8382], ["Ti", 0.1656, 0.1745, 0.9388], ["O", 0.0491, 0.0931, 0.7735], ["Mg", 0.8362, 0.9976, 0.6877], ["O", 0.5048, 0.2895, 0.7709], ["O", 0.3285, 0.1619, 0.6617], ["Ti", 0.1559, 0.6706, 0.9356], ["Ti", 0.9078, 0.1445, 0.7801], ["O", 0.156, 0.4796, 0.8074], ["O", 0.6616, 0.8298, 0.6648], ["Ti", 0.0581, 0.9919, 0.7391], ["O", 0.1747, 0.5156, 0.9164], ["O", 0.3079, 0.5077, 0.8553], ["O", 0.062, 0.1601, 0.716], ["Mg", 0.5193, 0.3654, 0.8153], ["Ti", 0.3024, 0.6349, 0.8805], ["O", 0.6733, 0.7444, 0.8684], ["O", 0.4895, 0.0041, 0.6618], ["O", 0.8186, 0.3181, 0.7064], ["O", 0.209, 0.7193, 0.7677], ["O", 0.3638, 0.6808, 0.6602], ["O", 0.5377, 0.4436, 0.8576], ["O", 0.5201, 0.5366, 0.7987], ["Mg", 0.9358, 0.5101, 0.8783], ["O", 0.002, 0.6515, 0.9142], ["O", 0.1777, 0.8555, 0.6611], ["O", 0.497, 0.49, 0.6622], ["O", 0.9559, 0.6348, 0.7123], ["Ti", 0.1772, 0.1765, 0.682], ["O", 0.6863, 0.8585, 0.9583], ["Mg", 0.3477, 0.5532, 0.7942], ["O", 0.6963, 0.6531, 0.7548], ["Ti", 0.3348, 0.0042, 0.9131], ["Ti", 0.7481, 0.2132, 0.8317], ["O", 0.1605, 0.8208, 0.9582], ["O", 0.3322, 0.9612, 0.8097], ["Ti", 0.9792, 0.4829, 0.7003], ["O", 0.4718, 0.4932, 0.9596], ["O", 0.8552, 0.6623, 0.9597], ["Ti", 0.0991, 0.3976, 0.8432], ["O", 0.966, 0.2, 0.8164], ["Ti", 0.6507, 0.7154, 0.7889], ["O", 0.7569, 0.9525, 0.7678], ["O", 0.8862, 0.8917, 0.9097], ["O", 0.9042, 0.8816, 0.7164], ["O", 0.8305, 0.6963, 0.6622], ["O", 0.6801, 0.5059, 0.9132], ["O", 0.0162, 0.825, 0.7616], ["O", 0.4901, 0.9871, 0.7609], ["O", 0.3368, 0.0004, 0.8726], ["O", 0.1635, 0.334, 0.9596], ["O", 0.6356, 0.8655, 0.8195], ["Mg", 0.382, 0.7753, 0.7436], ["O", 0.0157, 0.0132, 0.9604], ["Mg", 0.1121, 0.1344, 0.8212], ["Ti", 0.5005, 0.338, 0.6874], ["O", 0.1244, 0.5662, 0.864], ["Mg", 0.9931, 0.3331, 0.9341], ["Mg", 0.3315, 0.3489, 0.8686], ["O", 0.4401, 0.6379, 0.9095], ["Ti", 0.6832, 0.1656, 0.6856], ["O", 0.3285, 0.6602, 0.9601], ["Mg", 0.5028, 0.4553, 0.7509], ["Mg", 0.0432, 0.5585, 0.7924], ["Ti", 0.9406, 0.7736, 0.8345], ["Mg", 0.9976, 0.8353, 0.9365], ["O", 0.1836, 0.3239, 0.6606], ["O", 0.4392, 0.7993, 0.8628], ["O", 0.0073, 0.1617, 0.916], ["O", 0.3179, 0.3387, 0.9137], ["Ti", 0.3217, 0.9796, 0.6857], ["O", 0.1462, 0.4693, 0.7108], ["O", 0.5828, 0.2256, 0.8316], ["Ti", 0.6234, 0.8791, 0.8637], ["O", 0.8067, 0.1493, 0.661], ["O", 0.7104, 0.0772, 0.8557], ["O", 0.998, 0.5036, 0.9597], ["Ti", 0.189, 0.8554, 0.783], ["Mg", 0.0339, 0.052, 0.8833], ["Ti", 0.498, 0.8264, 0.6852], ["O", 0.0087, 0.0246, 0.6625], ["O", 0.2553, 0.0252, 0.7582], ["Mg", 0.4953, 0.3412, 0.936], ["O", 0.6712, 0.9544, 0.9061], ["O", 0.9939, 0.3075, 0.7582], ["Ti", 0.3362, 0.5028, 0.9362], ["O", 0.9048, 0.3774, 0.8427], ["O", 0.8481, 0.6221, 0.8608], ["O", 0.6271, 0.3006, 0.663], ["O", 0.8419, 0.3702, 0.9125], ["O", 0.3233, 0.2071, 0.8305], ["Mg", 0.5021, 0.8285, 0.9361], ["Ti", 0.8241, 0.5014, 0.9369], ["Mg", 0.6619, 0.1758, 0.9357], ["O", 0.6107, 0.4753, 0.7114], ["O", 0.5056, 0.9971, 0.9555], ["O", 0.4884, 0.168, 0.9158], ["Mg", 0.6605, 0.6512, 0.6838]]}, "structure_after_r2scan": {"lattice_angstrom": [[9.567, 5.524, 0.0], [-9.567, 5.524, 0.0], [0.0, 0.0, 45.142]], "sites_fractional": [["Ga", 0.9988, 0.4991, 0.6216], ["Ga", 0.1671, 0.8333, 0.6206], ["Ga", 1.0, 0.9999, 0.6214], ["Ga", 0.1659, 0.3309, 0.6203], ["Ga", 0.335, 0.6686, 0.6204], ["Ga", 0.3328, 0.1649, 0.6201], ["Ga", 0.4978, 0.4977, 0.6213], ["Ga", 0.6663, 0.8316, 0.6225], ["Ga", 0.4995, 0.0013, 0.6204], ["Ga", 0.6629, 0.3308, 0.6226], ["Ga", 0.8314, 0.6674, 0.6233], ["Ga", 0.8316, 0.1652, 0.6206], ["N", 0.166, 0.6657, 0.6075], ["N", 0.3332, 0.9994, 0.6064], ["N", 0.1663, 0.1646, 0.6064], ["N", 0.3323, 0.4994, 0.6071], ["N", 0.5029, 0.8361, 0.6071], ["N", 0.499, 0.3323, 0.6071], ["N", 0.6641, 0.6654, 0.6076], ["N", 0.8323, 0.9979, 0.6076], ["N", 0.6662, 0.1677, 0.607], ["N", 0.8306, 0.4988, 0.6087], ["N", 0.9995, 0.8327, 0.6076], ["N", 0.9991, 0.3323, 0.6075], ["Ga", 0.1666, 0.6665, 0.5641], ["Ga", 0.3334, 0.9999, 0.5636], ["Ga", 0.1665, 0.1661, 0.5636], ["Ga", 0.3336, 0.5, 0.5639], ["Ga", 0.5011, 0.834, 0.564], ["Ga", 0.5003, 0.3335, 0.564], ["Ga", 0.6666, 0.6668, 0.5645], ["Ga", 0.833, 0.9992, 0.5642], ["Ga", 0.6665, 0.1672, 0.564], ["Ga", 0.8325, 0.5, 0.5649], ["Ga", 0.9995, 0.8331, 0.5643], ["Ga", 1.0, 0.3333, 0.5641], ["N", 0.0, 0.5, 0.5498], ["N", 0.1667, 0.8333, 0.5498], ["N", 0.0, 0.0, 0.5498], ["N", 0.1667, 0.3333, 0.5498], ["N", 0.3333, 0.6667, 0.5498], ["N", 0.3333, 0.1667, 0.5498], ["N", 0.5, 0.5, 0.5498], ["N", 0.6667, 0.8333, 0.5498], ["N", 0.5, 0.0, 0.5498], ["N", 0.6667, 0.3333, 0.5498], ["N", 0.8333, 0.6667, 0.5498], ["N", 0.8333, 0.1667, 0.5498], ["Ga", 0.0, 0.5, 0.5065], ["Ga", 0.1667, 0.8333, 0.5065], ["Ga", 0.0, 0.0, 0.5065], ["Ga", 0.1667, 0.3333, 0.5065], ["Ga", 0.3333, 0.6667, 0.5065], ["Ga", 0.3333, 0.1667, 0.5065], ["Ga", 0.5, 0.5, 0.5065], ["Ga", 0.6667, 0.8333, 0.5065], ["Ga", 0.5, 0.0, 0.5065], ["Ga", 0.6667, 0.3333, 0.5065], ["Ga", 0.8333, 0.6667, 0.5065], ["Ga", 0.8333, 0.1667, 0.5065], ["N", 0.1667, 0.6667, 0.4923], ["N", 0.3333, 1.0, 0.4923], ["N", 0.1667, 0.1667, 0.4923], ["N", 0.3333, 0.5, 0.4923], ["N", 0.5, 0.8333, 0.4923], ["N", 0.5, 0.3333, 0.4923], ["N", 0.6667, 0.6667, 0.4923], ["N", 0.8333, 1.0, 0.4923], ["N", 0.6667, 0.1667, 0.4923], ["N", 0.8333, 0.5, 0.4923], ["N", 0.0, 0.8333, 0.4923], ["N", 1.0, 0.3333, 0.4923], ["Ga", 0.1667, 0.6667, 0.4489], ["Ga", 0.3333, 1.0, 0.4489], ["Ga", 0.1667, 0.1667, 0.4489], ["Ga", 0.3333, 0.5, 0.4489], ["Ga", 0.5, 0.8333, 0.4489], ["Ga", 0.5, 0.3333, 0.4489], ["Ga", 0.6667, 0.6667, 0.4489], ["Ga", 0.8333, 1.0, 0.4489], ["Ga", 0.6667, 0.1667, 0.4489], ["Ga", 0.8333, 0.5, 0.4489], ["Ga", 0.0, 0.8333, 0.4489], ["Ga", 1.0, 0.3333, 0.4489], ["N", 0.0, 0.5, 0.4348], ["N", 0.1667, 0.8333, 0.4348], ["N", 0.0, 0.0, 0.4348], ["N", 0.1667, 0.3333, 0.4348], ["N", 0.3333, 0.6667, 0.4348], ["N", 0.3333, 0.1667, 0.4348], ["N", 0.5, 0.5, 0.4348], ["N", 0.6667, 0.8333, 0.4348], ["N", 0.5, 0.0, 0.4348], ["N", 0.6667, 0.3333, 0.4348], ["N", 0.8333, 0.6667, 0.4348], ["N", 0.8333, 0.1667, 0.4348], ["Ga", 0.0, 0.5, 0.3914], ["Ga", 0.1667, 0.8333, 0.3914], ["Ga", 0.0, 0.0, 0.3914], ["Ga", 0.1667, 0.3333, 0.3914], ["Ga", 0.3333, 0.6667, 0.3914], ["Ga", 0.3333, 0.1667, 0.3914], ["Ga", 0.5, 0.5, 0.3914], ["Ga", 0.6667, 0.8333, 0.3914], ["Ga", 0.5, 0.0, 0.3914], ["Ga", 0.6667, 0.3333, 0.3914], ["Ga", 0.8333, 0.6667, 0.3914], ["Ga", 0.8333, 0.1667, 0.3914], ["N", 0.1667, 0.6667, 0.3772], ["N", 0.3333, 1.0, 0.3772], ["N", 0.1667, 0.1667, 0.3772], ["N", 0.3333, 0.5, 0.3772], ["N", 0.5, 0.8333, 0.3772], ["N", 0.5, 0.3333, 0.3772], ["N", 0.6667, 0.6667, 0.3772], ["N", 0.8333, 1.0, 0.3772], ["N", 0.6667, 0.1667, 0.3772], ["N", 0.8333, 0.5, 0.3772], ["N", 0.0, 0.8333, 0.3772], ["N", 1.0, 0.3333, 0.3772], ["H", 0.3333, 1.0, 0.3546], ["H", 0.1667, 0.1667, 0.3546], ["H", 0.3333, 0.5, 0.3546], ["H", 0.5, 0.8333, 0.3546], ["H", 0.6667, 0.6667, 0.3546], ["H", 0.6667, 0.1667, 0.3546], ["H", 0.8333, 0.5, 0.3546], ["H", 0.0, 0.8333, 0.3546], ["H", 1.0, 0.3333, 0.3546], ["Ga", 0.0008, 0.5009, 0.0011], ["Ga", 0.1679, 0.8338, 0.9998], ["Ga", 0.0026, 0.0024, 0.0018], ["Ga", 0.1671, 0.3343, 0.0015], ["Ga", 0.3341, 0.6668, 0.0014], ["Ga", 0.3335, 0.1686, 0.0011], ["Ga", 0.4991, 0.5014, 0.0005], ["Ga", 0.6712, 0.8364, 0.9992], ["Ga", 0.4999, 0.9989, 0.9964], ["Ga", 0.6687, 0.3353, 0.0011], ["Ga", 0.8357, 0.6668, 0.0002], ["Ga", 0.8324, 0.165, 0.9975], ["N", 0.1676, 0.668, 0.0147], ["N", 0.3354, 0.0009, 0.0131], ["N", 0.168, 0.169, 0.0155], ["N", 0.333, 0.5002, 0.0153], ["N", 0.5027, 0.8352, 0.0134], ["N", 0.5019, 0.3355, 0.0144], ["N", 0.6684, 0.6679, 0.0134], ["N", 0.8354, 0.0027, 0.0142], ["N", 0.6662, 0.1654, 0.0129], ["N", 0.8346, 0.5006, 0.0151], ["N", 0.002, 0.8344, 0.0144], ["N", 0.9979, 0.3316, 0.0138], ["Ga", 0.1668, 0.667, 0.0576], ["Ga", 0.3343, 0.9999, 0.0568], ["Ga", 0.1669, 0.1671, 0.0581], ["Ga", 0.3333, 0.5, 0.058], ["Ga", 0.5008, 0.8344, 0.0568], ["Ga", 0.5004, 0.3338, 0.0575], ["Ga", 0.6671, 0.6673, 0.057], ["Ga", 0.8334, 0.0008, 0.0572], ["Ga", 0.6665, 0.1657, 0.0565], ["Ga", 0.8335, 0.5002, 0.0578], ["Ga", 0.0004, 0.8333, 0.0575], ["Ga", 0.999, 0.3324, 0.0571], ["N", 0.0, 0.5, 0.0717], ["N", 0.1667, 0.8333, 0.0717], ["N", 0.0, 0.0, 0.0717], ["N", 0.1667, 0.3333, 0.0717], ["N", 0.3333, 0.6667, 0.0717], ["N", 0.3333, 0.1667, 0.0717], ["N", 0.5, 0.5, 0.0717], ["N", 0.6667, 0.8333, 0.0717], ["N", 0.5, 0.0, 0.0717], ["N", 0.6667, 0.3333, 0.0717], ["N", 0.8333, 0.6667, 0.0717], ["N", 0.8333, 0.1667, 0.0717], ["Ga", 0.0, 0.5, 0.1151], ["Ga", 0.1667, 0.8333, 0.1151], ["Ga", 0.0, 0.0, 0.1151], ["Ga", 0.1667, 0.3333, 0.1151], ["Ga", 0.3333, 0.6667, 0.1151], ["Ga", 0.3333, 0.1667, 0.1151], ["Ga", 0.5, 0.5, 0.1151], ["Ga", 0.6667, 0.8333, 0.1151], ["Ga", 0.5, 0.0, 0.1151], ["Ga", 0.6667, 0.3333, 0.1151], ["Ga", 0.8333, 0.6667, 0.1151], ["Ga", 0.8333, 0.1667, 0.1151], ["N", 0.1667, 0.6667, 0.1292], ["N", 0.3333, 1.0, 0.1292], ["N", 0.1667, 0.1667, 0.1292], ["N", 0.3333, 0.5, 0.1292], ["N", 0.5, 0.8333, 0.1292], ["N", 0.5, 0.3333, 0.1292], ["N", 0.6667, 0.6667, 0.1292], ["N", 0.8333, 1.0, 0.1292], ["N", 0.6667, 0.1667, 0.1292], ["N", 0.8333, 0.5, 0.1292], ["N", 0.0, 0.8333, 0.1292], ["N", 1.0, 0.3333, 0.1292], ["Ga", 0.1667, 0.6667, 0.1726], ["Ga", 0.3333, 1.0, 0.1726], ["Ga", 0.1667, 0.1667, 0.1726], ["Ga", 0.3333, 0.5, 0.1726], ["Ga", 0.5, 0.8333, 0.1726], ["Ga", 0.5, 0.3333, 0.1726], ["Ga", 0.6667, 0.6667, 0.1726], ["Ga", 0.8333, 1.0, 0.1726], ["Ga", 0.6667, 0.1667, 0.1726], ["Ga", 0.8333, 0.5, 0.1726], ["Ga", 0.0, 0.8333, 0.1726], ["Ga", 1.0, 0.3333, 0.1726], ["N", 0.0, 0.5, 0.1868], ["N", 0.1667, 0.8333, 0.1868], ["N", 0.0, 0.0, 0.1868], ["N", 0.1667, 0.3333, 0.1868], ["N", 0.3333, 0.6667, 0.1868], ["N", 0.3333, 0.1667, 0.1868], ["N", 0.5, 0.5, 0.1868], ["N", 0.6667, 0.8333, 0.1868], ["N", 0.5, 0.0, 0.1868], ["N", 0.6667, 0.3333, 0.1868], ["N", 0.8333, 0.6667, 0.1868], ["N", 0.8333, 0.1667, 0.1868], ["Ga", 0.0, 0.5, 0.2301], ["Ga", 0.1667, 0.8333, 0.2301], ["Ga", 0.0, 0.0, 0.2301], ["Ga", 0.1667, 0.3333, 0.2301], ["Ga", 0.3333, 0.6667, 0.2301], ["Ga", 0.3333, 0.1667, 0.2301], ["Ga", 0.5, 0.5, 0.2301], ["Ga", 0.6667, 0.8333, 0.2301], ["Ga", 0.5, 0.0, 0.2301], ["Ga", 0.6667, 0.3333, 0.2301], ["Ga", 0.8333, 0.6667, 0.2301], ["Ga", 0.8333, 0.1667, 0.2301], ["N", 0.1667, 0.6667, 0.2443], ["N", 0.3333, 1.0, 0.2443], ["N", 0.1667, 0.1667, 0.2443], ["N", 0.3333, 0.5, 0.2443], ["N", 0.5, 0.8333, 0.2443], ["N", 0.5, 0.3333, 0.2443], ["N", 0.6667, 0.6667, 0.2443], ["N", 0.8333, 1.0, 0.2443], ["N", 0.6667, 0.1667, 0.2443], ["N", 0.8333, 0.5, 0.2443], ["N", 0.0, 0.8333, 0.2443], ["N", 1.0, 0.3333, 0.2443], ["H", 0.3333, 1.0, 0.2669], ["H", 0.1667, 0.1667, 0.2669], ["H", 0.3333, 0.5, 0.2669], ["H", 0.5, 0.8333, 0.2669], ["H", 0.6667, 0.6667, 0.2669], ["H", 0.6667, 0.1667, 0.2669], ["H", 0.8333, 0.5, 0.2669], ["H", 0.0, 0.8333, 0.2669], ["H", 1.0, 0.3333, 0.2669], ["Ti", 0.4535, 0.1213, 0.7526], ["O", 0.3282, 0.3181, 0.7052], ["Ti", 0.823, 0.9824, 0.9311], ["O", 0.1797, 0.0293, 0.9136], ["O", 0.8908, 0.5294, 0.7714], ["O", 0.3556, 0.8561, 0.7074], ["Ti", 0.1543, 0.3357, 0.7366], ["Ti", 0.6812, 0.581, 0.8772], ["O", 0.3128, 0.4264, 0.7578], ["O", 0.6768, 0.3492, 0.9597], ["O", 0.8288, 0.1621, 0.956], ["O", 0.0018, 0.4967, 0.6623], ["O", 0.7392, 0.137, 0.7938], ["O", 0.3224, 0.1876, 0.9609], ["O", 0.1345, 0.2449, 0.859], ["Mg", 0.3262, 0.5026, 0.6835], ["O", 0.4966, 0.7377, 0.7749], ["O", 0.4765, 0.6921, 0.7109], ["Ti", 0.8795, 0.6465, 0.7484], ["O", 0.0703, 0.7391, 0.8137], ["O", 0.8149, 0.7481, 0.8095], ["Ti", 0.6174, 0.9402, 0.7865], ["O", 0.6552, 0.0026, 0.7042], ["O", 0.4795, 0.1575, 0.7109], ["O", 0.309, 0.8021, 0.9132], ["O", 0.0341, 0.9517, 0.846], ["O", 0.1783, 0.9983, 0.7054], ["Mg", 0.0005, 0.8118, 0.6847], ["Ti", 0.4011, 0.087, 0.8393], ["Ti", 0.1681, 0.1727, 0.9395], ["O", 0.0548, 0.0817, 0.774], ["Mg", 0.8367, 0.9932, 0.6876], ["O", 0.5135, 0.2854, 0.7716], ["O", 0.3285, 0.1569, 0.6618], ["Ti", 0.159, 0.6684, 0.9362], ["Ti", 0.9167, 0.1371, 0.7807], ["O", 0.1653, 0.4763, 0.8079], ["O", 0.6638, 0.828, 0.6646], ["Ti", 0.0609, 0.9837, 0.7394], ["O", 0.177, 0.5133, 0.9167], ["O", 0.313, 0.5045, 0.8568], ["O", 0.0654, 0.1551, 0.7162], ["Mg", 0.5257, 0.3615, 0.8159], ["Ti", 0.3071, 0.6347, 0.881], ["O", 0.6802, 0.7419, 0.869], ["O", 0.489, 0.9993, 0.6619], ["O", 0.8208, 0.3133, 0.7071], ["O", 0.2207, 0.7161, 0.7692], ["O", 0.3646, 0.6772, 0.6604], ["O", 0.5429, 0.4405, 0.8578], ["O", 0.5268, 0.5324, 0.7984], ["Mg", 0.9415, 0.5063, 0.8788], ["O", 0.0039, 0.6485, 0.9146], ["O", 0.1778, 0.8505, 0.6614], ["O", 0.4981, 0.4871, 0.6626], ["O", 0.9606, 0.6278, 0.7126], ["Ti", 0.1765, 0.1711, 0.682], ["O", 0.6876, 0.8574, 0.9586], ["Mg", 0.3548, 0.5508, 0.7932], ["O", 0.7077, 0.646, 0.7553], ["Ti", 0.3389, 0.0036, 0.9144], ["Ti", 0.7558, 0.21, 0.8322], ["O", 0.163, 0.819, 0.9586], ["O", 0.3425, 0.9561, 0.8109], ["Ti", 0.9828, 0.4769, 0.7004], ["O", 0.4724, 0.4915, 0.9601], ["O", 0.8585, 0.6606, 0.96], ["Ti", 0.109, 0.3954, 0.8439], ["O", 0.9782, 0.1956, 0.8165], ["Ti", 0.6594, 0.7127, 0.7885], ["O", 0.7647, 0.9432, 0.7688], ["O", 0.8888, 0.8887, 0.9105], ["O", 0.907, 0.8772, 0.7165], ["O", 0.83, 0.6908, 0.6629], ["O", 0.6835, 0.5058, 0.9134], ["O", 0.0269, 0.8184, 0.7609], ["O", 0.4982, 0.9839, 0.7615], ["O", 0.3417, 0.9998, 0.8738], ["O", 0.1649, 0.3318, 0.9598], ["O", 0.6379, 0.8587, 0.8201], ["Mg", 0.3911, 0.7749, 0.744], ["O", 0.0179, 0.012, 0.9609], ["Mg", 0.1211, 0.13, 0.8222], ["Ti", 0.4993, 0.3323, 0.688], ["O", 0.1297, 0.5641, 0.864], ["Mg", 0.9951, 0.3303, 0.9346], ["Mg", 0.3382, 0.3468, 0.8697], ["O", 0.4427, 0.6381, 0.9103], ["Ti", 0.6851, 0.1637, 0.6859], ["O", 0.3279, 0.6573, 0.9605], ["Mg", 0.5121, 0.4523, 0.7525], ["Mg", 0.0548, 0.56, 0.7944], ["Ti", 0.9469, 0.7707, 0.8351], ["Mg", 0.0013, 0.8337, 0.937], ["O", 0.1838, 0.3198, 0.6607], ["O", 0.445, 0.7993, 0.8635], ["O", 0.0092, 0.1586, 0.9164], ["O", 0.3207, 0.3374, 0.9144], ["Ti", 0.3233, 0.9746, 0.6859], ["O", 0.1498, 0.4656, 0.7111], ["O", 0.591, 0.2221, 0.8327], ["Ti", 0.629, 0.8757, 0.8647], ["O", 0.8073, 0.1469, 0.6611], ["O", 0.7225, 0.0739, 0.8558], ["O", 0.0005, 0.502, 0.9601], ["Ti", 0.2011, 0.8541, 0.7839], ["Mg", 0.0374, 0.0483, 0.884], ["Ti", 0.5001, 0.823, 0.6851], ["O", 0.009, 0.0204, 0.6625], ["O", 0.2659, 0.0228, 0.7593], ["Mg", 0.498, 0.3413, 0.9366], ["O", 0.6725, 0.949, 0.9063], ["O", 0.0027, 0.2984, 0.7585], ["Ti", 0.3375, 0.5006, 0.9366], ["O", 0.913, 0.3727, 0.8433], ["O", 0.8545, 0.6177, 0.8609], ["O", 0.6284, 0.2972, 0.6634], ["O", 0.8446, 0.3678, 0.913], ["O", 0.3309, 0.2024, 0.8309], ["Mg", 0.5042, 0.8267, 0.9363], ["Ti", 0.8283, 0.5014, 0.9372], ["Mg", 0.6651, 0.177, 0.9364], ["O", 0.6069, 0.4689, 0.712], ["O", 0.5058, 0.9955, 0.9555], ["O", 0.4914, 0.1688, 0.9165], ["Mg", 0.6602, 0.647, 0.6847]]}, "definitions": "The barrier for holes is the channel's valence edge less the insulator's, and that for electrons is the insulator's conduction edge less the channel's. By our own rule, the glass's valence edge passes over one filled level for every 20 anions, which in oxides usually puts it 0.2 to 0.7 eV under the highest, and with nitrogen can put it further. Its conduction edge passes over up to as many empty levels that are spread over fewer than ten atoms.", "notes_on_the_results": {"known_limit": "Against 12 measured cases on GaN and SiC, ten of this method's conduction edges were within about 0.8 eV, as often high as low. MgO's was about 3 eV too low, and that of an oxide of Al and Ti 1.5 eV too high. So a change in the barrier for electrons between insulators was no better than predicting none. "}, "run_times": ["r²SCAN and HSE06 on the channel's crystal (4 atoms): 11 s on 16 vCPUs (Intel Xeon).", "melt, quench and vibrations of the glass with PET-MAD, 6 runs (112 atoms): 1,407 to 3,600 s each on 4 vCPUs (AMD EPYC, Intel Xeon).", "r²SCAN relaxation of the glass in the DFT code, 6 runs (112 atoms): 219 to 742 s each on 16 vCPUs (AMD EPYC, Intel Xeon).", "levels of the glass in the DFT code, once with HSE06 and twice with dielectric-dependent PBE0, 6 runs (112 atoms): 302 to 437 s each on 16 vCPUs (AMD EPYC).", "melt and quench of the insulator on the channel with PET-MAD, 10 runs (294 atoms): 836 to 1,898 s each on 16 vCPUs (AMD EPYC, Intel Xeon).", "r²SCAN relaxation of the stack in the DFT code, 10 runs (384 atoms): 339 to 1,080 s each on 16 vCPUs (AMD EPYC, Intel Xeon)."]}